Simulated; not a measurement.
{"formula": "YNiSi3", "space_group": "Cmmm", "property": "surface energy and work function", "of": {"face": "(0 1 0)", "termination": "2 Si, with Ni at 1.12 Å beneath it as cut"}, "method": {"name": "r²SCAN on a slab", "program": "dft", "known_error": "In our r²SCAN tests, work functions were 0.2 eV too low on average and up to 0.7 (37 faces of 16 crystals), and five elements' mean surface energies within 21% of measurement; compounds' are untested."}, "notes": ["The surface stress is rough: in our test on one face of a metal, it went from 0.8 to 1.9 N/m with the mesh and the thickness.", "The cut breaks 12.9 Si–Si (2.35 Å) bonds per nm², for the two new faces together.", "The slab is bare and stoichiometric. A learned potential (PET-OMat) chose its cut and starting positions, from which r²SCAN relaxed it. A reconstruction may have been missed, and no other thickness was tried."], "values": {"surface_energy_J_per_m2": 2.1, "work_function_eV": 5.3, "tensile_surface_stress_averaged_over_directions_N_per_m": 3.0, "outer_atoms_move_out_from_slab_middle_A": {"Si": 0.23}}, "structure": {"cell": {"a": 3.925, "b": 20.932, "c": 3.955}, "sites": [["Y", "4i", 0, 0.1687, 0], ["Ni", "4j", 0, 0.3902, 0.5], ["Si", "4i", 0, 0.4438, 0], ["Si", "4j", 0, 0.0562, 0.5], ["Si", "4j", 0, 0.2824, 0.5]], "relaxed_in": "r²SCAN", "starting_structure": "a calculated one from the Materials Project", "slab": {"atoms": 20, "thickness_A": 10.5, "surface_cell": {"a": 5.57, "b": 5.57, "gamma": 89.6}}}, "ground_state": {"method": "r²SCAN", "program": "dft", "energy_above_hull_meV_per_atom": 0, "magnetic_order": "none"}, "notes_on_the_results": {"notes": ["Relaxing doubles the face's cell."]}, "run_times": {"this_property": ["The learned potential PET-OMat, first guess at the structure, which DFT may not use (10 atoms): 8 s on 4 vCPUs (AMD EPYC).", "The learned potential PET-OMat, screening and relaxations of candidate slabs, 3 runs (at most 112 atoms): from 30 s (1 face) to 3.9 min (14 faces) on 16 vCPUs, summing to 5.1 min.", "r²SCAN relaxation in a fixed cell, 3 runs (cell with vacuum): from 19 s (20 atoms, 49 k-points, 6 steps) to 60 s (40 atoms, 28 k-points, 5 steps) on 16 vCPUs (AMD EPYC), summing to 2.0 min.", "r²SCAN single point, 6 runs: from 24 s (20 atoms, 100 k-points, cell with vacuum) to 62 s (30 atoms, 84 k-points, cell with vacuum) on 16 vCPUs (AMD EPYC), summing to 3.8 min.", "Together these used 2.9 vCPU-hours.", "These runs were for 3 cuts of its faces together."]}}